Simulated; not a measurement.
{"formula": "Mg5Sn2Si2", "space_group": "Cmce", "property": "electric field gradients and quadrupole couplings", "method": {"name": "r²SCAN", "program": "dft", "known_error": "In our tests on 74 crystals, 83 quadrupole couplings of various elements lay typically 10% from the measured ones, and within 25% four times in five, though small ones can be far off."}, "notes": ["The gradients are for atoms at rest. Vzz is the tensor's principal value of largest size. A coupling is the size of eQVzz/h, for the isotope's tabulated quadrupole moment Q (Stone, IAEA, INDC(NDS)-0833, 2021). A site's number counts its element's sites in the structure's order.", "Spin–orbit coupling is left out, which can move the gradients at and beside Sn. In our tests it moved some heavy elements' by next to nothing, and Bi's in Bi₂Se₃ by over half."], "caution": "Some of these results are doubtful; see the notes after them.", "values": {"sites": {"Mg1": {"Vzz_1e21_V_per_m2": 2.55, "asymmetry": 0.02, "Vzz_axis": "along a", "isotope": "25Mg", "quadrupole_coupling_size_MHz": 12.3, "highest_NQR_line_MHz": 3.69}, "Mg2": {"Vzz_1e21_V_per_m2": -1.07, "asymmetry": 0.28, "Vzz_axis": "along its bonds to Si and Sn", "isotope": "25Mg", "quadrupole_coupling_size_MHz": 5.14, "highest_NQR_line_MHz": 1.52}, "Sn": {"Vzz_1e21_V_per_m2": -18.7, "asymmetry": 0.26}, "Si": {"Vzz_1e21_V_per_m2": 1.32, "asymmetry": 0.29}}}, "structure": {"cell": {"a": 16.226, "b": 6.849, "c": 6.873}, "sites": [["Mg", "4a", 0, 0, 0], ["Mg", "16g", 0.121, 0.1797, 0.3198], ["Sn", "8d", 0.2335, 0, 0], ["Si", "8f", 0, 0.1217, 0.6221]], "relaxed_in": "r²SCAN", "starting_structure": "a calculated one from the Alexandria database"}, "ground_state": {"method": "r²SCAN", "program": "dft", "energy_above_hull_meV_per_atom": 102, "magnetic_order": "none"}, "notes_on_the_results": {"notes": ["At Sn and Si, a coarser mesh of k-points may change the gradient by up to a quarter, or by 0.04 × 10²¹ V/m² where it is small."]}, "run_times": {"this_property": ["r²SCAN single point with electric field gradients, 2 runs (18 atoms): 11 s (270 k-points) and 20 s (480 k-points) on 16 vCPUs (Intel Xeon)."]}}